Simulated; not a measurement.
{"formula": "SrPd6As2", "space_group": "P4/mmm", "property": "plasma frequency and Fermi velocity", "method": {"name": "r²SCAN", "program": "The DFT code and BoltzTraP2 26.3.1", "known_error": "In our tests on 28 metals, its plasma frequencies missed the measured ones by 13% in the median and were mostly too high, most of all in the magnets Fe and FeSn, at 1.7 and 2.6 times the measured."}, "notes": ["BoltzTraP2 interpolated the bands from 312 irreducible k-points. The sums over the Fermi surface are at 300 K, without spin–orbit coupling. The plasma frequency is Drude's, unscreened. All electrons are taken to have one mean free path λ, which isn't calculated. Correlations that make electrons heavier are left out."], "values": {"plasma_frequency_eV": 4.1, "rms_fermi_velocity_1e5_m_per_s": 4.42, "resistivity_times_mean_free_path_1e-16_ohm_m2": 14.1, "lowest_plasma_frequency_eV": 4.03, "highest_plasma_frequency_eV": 4.23, "resistivity_times_mean_free_path_along_best_axis_1e-16_ohm_m2": 13.8, "resistivity_times_mean_free_path_along_worst_axis_1e-16_ohm_m2": 14.7}, "structure": {"cell": {"a": 4.34, "c": 8.53}, "sites": [["Sr", "1a", 0, 0, 0], ["Pd", "1b", 0, 0, 0.5], ["Pd", "1d", 0.5, 0.5, 0.5], ["Pd", "4i", 0, 0.5, 0.2981], ["As", "2h", 0.5, 0.5, 0.1651]], "relaxed_in": "r²SCAN", "starting_structure": "a calculated one from the Alexandria database"}, "ground_state": {"method": "r²SCAN", "program": "dft", "energy_above_hull_meV_per_atom": 83, "magnetic_order": "none"}, "notes_on_the_results": {"notes": ["The plasma frequency is 4.03 eV in the ab plane and 4.23 along c, with a root mean square of 4.10. On their own k-mesh, these sums have 0.59 states per eV and atom at the Fermi level.", "The resistivity times λ is 13.8 × 10⁻¹⁶ Ω m² in the ab plane and 14.7 along c, with a harmonic mean of 14.1."]}, "run_times": {"this_property": ["r²SCAN single point with band energies, 2 runs (9 atoms, 294 k-points): 27 s (bands at 60 k-points) and 45 s (bands at 126 k-points) on 4 vCPUs (Intel Xeon).", "r²SCAN single point with band energies, 3 runs (9 atoms, 294 k-points): from 7 s (bands at 312 k-points) to 28 s (bands at 320 k-points) on 16 vCPUs, summing to 58 s.", "BoltzTraP2, band interpolation and Boltzmann transport, 3 runs (9 atoms, 6 bands): from 5 s (126 irreducible k-points) to 7 s (312 irreducible k-points) on 4 vCPUs (AMD EPYC), summing to 18 s.", "Together these used 21 vCPU-minutes."]}}